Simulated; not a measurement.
{"formula": "Sc6Rh5Zn", "space_group": "Immm", "property": "orbital make-up of the electronic states", "method": {"name": "r²SCAN, with Löwdin's projections of the states", "program": "our DFT code", "known_error": "In our tests on 61 crystals, our DFT code and VASP agreed within 0.05 eV on a centre and 1 point on a share nine times in ten, but another choice of orbitals often changes a share by 10 to 60% of itself, and typically moves a centre by 0.1 eV, or by 0.3 for an early metal's d and 0.7 for a metal's p."}, "notes": ["Our DFT code projects the states on free atoms' orbitals, made orthogonal by Löwdin's method, and our own script averages over energy, so counts and shares are approximate.", "A shell's centre is the mean energy of the middle 80% of its filled states, over all its element's atoms, and its marks are the means around their 10% and 90% points. Its count includes its share of the bonds, so a formally empty shell has one too.", "In our tests against measurement (in arXiv:1505.05245 and arXiv:2007.11150), r²SCAN put the d states of Zn and Cd 1.6 to 3.2 eV too high.", "Energies are from the Fermi level, and states are counted down to −12 eV, or −17 for Sc 3d and Zn 3d. A shell may have gaps between its marks, so its centre is a mean and needn't be a level. Weight in a distant band can pull a mark far out, and the centre too.", "Densities of states are of both spins, and are converged to about 5%, except beside narrow peaks and in dips. Those at the Fermi level are averaged over about 0.1 eV, so beside a steep edge they take in its tail.", "The rest of the states lies in shells that aren't named, such as most elements' outer s, or in no orbital, as between the atoms. Most metals' empty p shells aren't projected on, so their neighbours' counts and shares take in part of that weight.", "The d shell of Sc is wide enough to take in part of the neighbours' states, so its weight in the filled states and at the Fermi level can be too high."], "structure": {"cell": {"a": 4.569, "b": 6.431, "c": 13.755}, "sites": [["Sc", "4g", 0, 0.2447, 0], ["Sc", "8l", 0, 0.252, 0.3312], ["Rh", "2b", 0, 0.5, 0.5], ["Rh", "4i", 0, 0, 0.1664], ["Rh", "4j", 0.5, 0, 0.3342], ["Zn", "2c", 0.5, 0.5, 0]], "relaxed_in": "r²SCAN", "starting_structure": "a calculated one from the Alexandria database"}, "values": {"filled_shells": {"Sc 3d": {"electrons_per_atom": 1.8, "centre_eV": -2.43, "lower_mark_eV": -4.1, "upper_mark_eV": -0.4}, "Rh 4d": {"electrons_per_atom": 8.4, "centre_eV": -2.83, "lower_mark_eV": -3.9, "upper_mark_eV": -1.7}, "Zn 3d": {"electrons_per_atom": 9.9, "centre_eV": -7.53, "lower_mark_eV": -7.6, "upper_mark_eV": -7.5}}, "states_at_the_fermi_level_per_eV_per_atom": 0.49, "mean_states_per_eV_per_atom_in_ranges_from_the_fermi_level": {"−1.5 to 0 eV": 0.44, "−0.3 to 0 eV": 0.51, "0 to 0.3 eV": 0.43, "0 to 1.5 eV": 0.74}, "shares_at_the_fermi_level_percent": {"Sc 3d": 43, "Rh 4d": 27, "the rest": 30}, "states_at_the_fermi_level_per_eV_per_atom_of_its_element": {"Sc 3d": 0.43, "Rh 4d": 0.32, "Zn 3d": 0.019}}, "ground_state": {"method": "r²SCAN", "program": "our DFT code", "energy_above_hull_meV_per_atom": 24, "magnetic_order": "none"}, "notes_on_the_results": {"notes": ["Within 1.5 eV of the Fermi level the density of states, per eV and atom and averaged over about 0.1 eV, is highest (1.30) at the upper end of that range. Within 1.5 eV of the Fermi level it is lowest (0.33) at +0.30 eV."]}, "run_times": {"this_property": ["Our DFT code, r²SCAN single point with density of states (12 atoms, 8×8×8 k-mesh, 15×15×15 k-mesh for the density of states): 61 s on 16 vCPUs (AMD EPYC)."]}}